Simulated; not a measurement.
{"reaction": "[Y(OiPr)3]2 → 2 Y(OiPr)3", "what": "Splitting the dimer of triisopropoxoyttrium, in the gas", "ligands": {"OiPr": "isopropoxo"}, "about": "Each species is calculated as one uncharged molecule in vacuum, in its lowest form found, whatever its form in a real solid, liquid or vapour. Molecules are chosen to fill series, and some have never been made.", "series": ["Splitting the dimer of M(OiPr)3, in the gas", "Splitting the dimer of YZ3, in the gas"], "method": {"program": "The DFT code, in Gaussian basis sets, with all electrons and scalar relativity (X2C).", "structures": "Shapes, conformers and spins were searched with the learned potential OrbMol-v2. The lowest few of each spin were then relaxed in PBE0-D3(BJ), which also gave the harmonic vibrations. That used x2c-TZVPPall on C and H, and the energies' basis on other atoms.", "energies": "Single points on those structures, each with a search for lower electronic states, in x2c-TZVPPall (quadruple zeta from K on) with added diffuse functions, and with no counterpoise correction. Open shells are unrestricted, and so is a singlet where that lowers it. Each species has the spin that is lowest in ωB97M-V, which is the main method. ωB97M(2) is a double hybrid.", "thermal_terms": "An ideal gas at 1 bar, of rigid rotors with PBE0-D3(BJ)'s unscaled harmonic vibrations. The entropy of modes under about 100 cm⁻¹ is damped by Grimme's formula. Only one conformer counts, so entropies and free energies of floppy molecules are rough. All the methods share these terms, and the spin–orbit shift.", "charges_and_bond_orders": "Intrinsic charges and spin populations come from the DFT code's own form of intrinsic atomic orbitals, and bond orders are Wiberg–Mayer indices in similar orbitals.", "spin_orbit_coupling": "Its shift is that of self-consistent two-component PBE0, in a triple-zeta basis with spin–orbit core potentials on heavy atoms. A light degenerate radical has its first-order lowering instead, and a free F, Cl or Br atom has its hydride's shift plus that lowering (an atom's from the DFT code's built-in PBE atom)."}, "check_against_measurements": "This reaction counts as unchecked, as the check had too few cases like it. On 20 measured enthalpies of splitting dimers (halides of Li, Na, K, Al, Ga, In, Sn and Fe, and Al2Me6), ωB97M-V is off by a mean of 5 kJ/mol (3.1%), and passes the marks that were set beforehand.", "check_of_the_search": "Of 139 random reactions that were searched again, with 2.5 times the effort and other random starts, 0 of 263 species and 2 of 32 saddles came out over 4 kJ/mol lower. The largest fall in a barrier was 41 kJ/mol (13%). The reaction enthalpies moved by a mean of 0.1 kJ/mol (0.04%). That leaves out 1 whose repeat hadn't ended.", "products_less_reactants": {"enthalpy_at_298_K_kJ_per_mol": {"ωB97M-V": 287.9, "PBE0-D3(BJ)": 280.0, "r²SCAN-D4": 279.5, "ωB97M(2)": 288.1}, "agreement": "The 4 values agree on its sign. They span 9 kJ/mol, or 3% of ωB97M-V's.", "its_parts_kJ_per_mol": {"ωB97M-V electronic energy": 293.1, "spin–orbit shift": 0.0, "PBE0-D3(BJ) zero-point energy": -5.2, "heating to 298 K": 0.0}, "PBE0-D3(BJ)_entropy_at_298_K_J_per_mol_K": 266, "ωB97M-V_Gibbs_energy_at_1_bar_kJ_per_mol": {"298 K": 208, "500 K": 152, "700 K": 96}, "D3(BJ)_dispersion's_part_of_PBE0's_value_kJ_per_mol": 48.0}, "ceilings_on_the_rate": {"method": "A rough ceiling, as no path was searched: the equilibrium constant, times the rate at which the two products would rejoin if every collision of hard spheres 5 Å across did so, and at most kT/h. A barrier to rejoining, a change of spin or the need to line up makes the real rate lower, perhaps by powers of ten. It's the forward rate alone, in the high-pressure limit, so a small molecule at a reactor's pressure can be far slower, and a surface far faster. The rates aren't checked against measurements, and an error of 10 kJ/mol changes one 8-fold at 300 °C. The methods share their entropies, whose error can be tenfold too, and isn't in the spread.", "200 °C": {"log10_of_the_rate_per_s": {"ωB97M-V": -8.4, "PBE0-D3(BJ)": -7.5, "r²SCAN-D4": -7.5, "ωB97M(2)": -8.4}, "spread_across_methods_in_powers_of_ten": 0.9, "in_ωB97M-V": {"set_by": "the products' parting", "ΔH_kJ_per_mol": 285, "log10_of_the_prefactor_of_exp(−ΔH/RT)_per_s": 23.1}}, "300 °C": {"log10_of_the_rate_per_s": {"ωB97M-V": -2.8, "PBE0-D3(BJ)": -2.1, "r²SCAN-D4": -2.0, "ωB97M(2)": -2.8}, "spread_across_methods_in_powers_of_ten": 0.8, "in_ωB97M-V": {"set_by": "the products' parting", "ΔH_kJ_per_mol": 284, "log10_of_the_prefactor_of_exp(−ΔH/RT)_per_s": 23.1}}, "400 °C": {"log10_of_the_rate_per_s": {"ωB97M-V": 1.1, "PBE0-D3(BJ)": 1.7, "r²SCAN-D4": 1.8, "ωB97M(2)": 1.1}, "spread_across_methods_in_powers_of_ten": 0.7, "in_ωB97M-V": {"set_by": "the products' parting", "ΔH_kJ_per_mol": 282, "log10_of_the_prefactor_of_exp(−ΔH/RT)_per_s": 23.0}}}, "species": [{"species": "[Y(OiPr)3]2", "name": "triisopropoxoyttrium dimer", "formula": "C18H42O6Y2", "spin": "singlet", "starts_relaxed": {"by the learned potential": 104, "by DFT, until clearly higher": 4}, "in_PBE0-D3(BJ)": {"bonds_to_the_centre": [{"ligand": "OiPr", "count": 4, "distances_Å": {"Y–O": 2.029}, "bond_order": 0.89, "relaxed_force_constant_N_per_m": 280, "ligand's_intrinsic_charge_e": -0.46}, {"ligand": "OiPr", "count": 2, "binds": "bridging", "distances_Å": {"Y–O": [2.222, 2.249]}, "sum_of_those_bonds'_orders": 0.94, "ligand's_intrinsic_charge_e": -0.41}], "angles_degrees": {"O–Y–O": [77, 112, 115, 117, 118]}, "distance_between_the_centres_Å": 3.507, "bond_order_between_the_centres": 0.0, "centre's_charge_e": {"intrinsic": 1.34, "Bader": 2.24}, "dipole_moment_D": 0.21, "highest_filled_level_eV": -6.98, "orbital_gap_eV": 6.41, "zero_point_energy_kJ_per_mol": 1538.3, "entropy_at_298_K_J_per_mol_K": 992, "strongest_harmonic_infrared_bands_[cm⁻¹,km/mol]": [[1039, 456], [1210, 1082], [1226, 391], [2960, 292], [3120, 428]], "atoms_Å": "Y 0.000 0.000 0.000; C 3.909 -0.652 1.091; C 3.378 -0.326 -0.296; C 3.681 -1.444 -1.281; O 2.012 -0.085 -0.249; H 3.432 -1.559 1.469; H 4.991 -0.809 1.077; H 3.688 0.163 1.783; H 3.887 0.584 -0.651; H 3.211 -2.373 -0.947; H 3.289 -1.195 -2.269; H 4.756 -1.617 -1.371; C -1.763 4.247 -0.272; C -0.888 3.230 0.442; C -1.363 2.984 1.860; O -0.883 2.019 -0.289; H -1.754 5.212 0.237; H -1.413 4.419 -1.295; H -2.807 3.909 -0.292; H 0.139 3.620 0.471; H -1.347 3.906 2.445; H -0.728 2.253 2.366; H -2.383 2.594 1.852; C -2.633 -0.798 3.123; C -1.446 -1.611 2.634; C -1.876 -2.995 2.176; O -0.798 -0.944 1.603; H -3.354 -0.668 2.311; H -2.308 0.190 3.452; H -3.138 -1.291 3.957; H -0.746 -1.735 3.476; H -2.352 -3.554 2.985; H -1.013 -3.565 1.826; H -2.591 -2.909 1.352; Y -2.251 1.738 -2.052; C -5.790 2.785 -0.138; C -5.496 1.580 -1.017; C -5.701 0.280 -0.257; O -4.200 1.649 -1.509; H -5.123 2.786 0.729; H -6.821 2.773 0.225; H -5.632 3.710 -0.695; H -6.202 1.597 -1.862; H -5.021 0.238 0.598; H -5.489 -0.575 -0.902; H -6.725 0.188 0.111; C -2.828 -1.964 -2.419; C -1.388 -1.495 -2.483; C -0.447 -2.492 -1.827; O -1.255 -0.237 -1.851; H -2.952 -2.922 -2.928; H -3.498 -1.241 -2.891; H -3.139 -2.080 -1.378; H -1.094 -1.385 -3.536; H -0.486 -3.465 -2.318; H 0.591 -2.146 -1.877; H -0.730 -2.653 -0.778; C -0.356 2.825 -5.670; C -1.471 3.489 -4.879; C -1.100 4.910 -4.485; O -1.771 2.740 -3.749; H 0.552 2.774 -5.064; H -0.641 1.808 -5.944; H -0.131 3.379 -6.585; H -2.363 3.539 -5.523; H -0.896 5.527 -5.363; H -1.912 5.372 -3.922; H -0.205 4.900 -3.857"}}, {"species": "Y(OiPr)3", "name": "triisopropoxoyttrium", "formula": "C9H21O3Y", "spin": "singlet", "starts_relaxed": {"by the learned potential": 48, "by DFT, until clearly higher": 2}, "in_PBE0-D3(BJ)": {"bonds_to_the_centre": [{"ligand": "OiPr", "count": 3, "distances_Å": {"Y–O": 2.026}, "bond_order": 0.89, "relaxed_force_constant_N_per_m": 291, "ligand's_intrinsic_charge_e": -0.47}], "angles_degrees": {"O–Y–O": [120]}, "centre's_charge_e": {"intrinsic": 1.41, "Bader": 2.24}, "dipole_moment_D": 0.16, "highest_filled_level_eV": -7.1, "orbital_gap_eV": 5.73, "zero_point_energy_kJ_per_mol": 766.5, "entropy_at_298_K_J_per_mol_K": 629, "strongest_harmonic_infrared_bands_[cm⁻¹,km/mol]": [[545, 180], [1038, 434], [1205, 1063], [2967, 182], [3121, 148]], "atoms_Å": "Y 0.000 0.000 0.000; C -3.781 -1.274 1.225; C -3.213 0.133 1.153; C -4.048 1.026 0.251; O -1.893 0.099 0.715; H -3.795 -1.723 0.228; H -3.165 -1.900 1.874; H -4.801 -1.272 1.614; H -3.233 0.559 2.168; H -3.622 2.030 0.210; H -5.077 1.102 0.609; H -4.065 0.621 -0.764; C 1.578 -3.814 0.651; C 2.138 -2.455 1.034; C 3.506 -2.221 0.415; O 1.255 -1.448 0.655; H 2.234 -4.623 0.982; H 1.472 -3.882 -0.435; H 0.595 -3.961 1.102; H 2.250 -2.431 2.129; H 3.433 -2.255 -0.675; H 4.223 -2.980 0.736; H 3.891 -1.241 0.700; C 0.361 3.565 -2.170; C 1.078 2.237 -2.345; C 2.585 2.397 -2.237; O 0.622 1.314 -1.410; H -0.719 3.427 -2.246; H 0.584 3.983 -1.185; H 0.672 4.287 -2.928; H 0.848 1.857 -3.353; H 2.968 3.082 -2.998; H 2.849 2.795 -1.253; H 3.081 1.433 -2.359"}}], "notes_on_the_results": {"remarks": ["The dimer is bridged by 2 OiPr."]}, "run_times": ["search over shapes, conformers and spins, with the learned potential OrbMol-v2, 2 runs (34 to 68 atoms): 155 to 2,696 s each on 4 vCPUs (AMD EPYC).", "PBE0-D3(BJ) relaxations and vibrations, in the DFT code (68 atoms): 195 s on one H200.", "single points in four functionals, with PBE0's charges and bond orders, in the DFT code (68 atoms): 50 s on one H200.", "PBE0-D3(BJ) relaxations and vibrations, in the DFT code (34 atoms): 511 s on 16 vCPUs (AMD EPYC).", "single points in four functionals, with PBE0's charges and bond orders, in the DFT code (34 atoms): 244 s on 16 vCPUs (AMD EPYC).", "PBE0 single points without and with spin–orbit coupling, in the DFT code (68 atoms): 72 s on 32 vCPUs (AMD EPYC).", "PBE0 single points without and with spin–orbit coupling, in the DFT code (34 atoms): 38 s on 16 vCPUs (AMD EPYC)."]}